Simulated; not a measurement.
{"formula": "AgUBr5", "space_group": "C2/c", "property": "magnetic ground state among collinear orders", "method": {"name": "r²SCAN+rVV10", "program": "dft", "known_error": "On compounds of Ce, Yb and the actinides in our tests, it told rightly whether a magnet has a net moment or is an antiferromagnet in 29 of 41, and gave moments to 30 of 43 that have no magnetic order. Its competing phases and elements may have used any of our builds. Put on one zero, their energies agreed within 0.13 meV per atom in nine of ten, but about one magnetic run in fifty ended in another state."}, "notes": ["The moments are spins alone, and a site's is that within a sphere whose radius is about 0.4 of its atom's shortest bond.", "A label such as Br3 counts that element's sites, in the structure's order.", "The values with spin–orbit coupling rest on a further run, with no atom moved and the spins started along c. All the others leave it out. A small change in an actinide's spin doesn't show that the coupling matters little.", "A partly filled 5f shell has several states in r²SCAN, and a calculation can end in one that is up to 0.1 eV per atom above the lowest, with another gap and another ranking of the magnetic orders.", "The moments on uranium are the spins alone, without the orbital moment, which opposes the spin and is usually as large or larger. The real moments on uranium, and their order, may be quite different, or they may vanish.", "r²SCAN puts the filled 5f levels of uranium too high and the empty ones too low, so the real gap may be much wider than r²SCAN's, as it was by 1.5 to 2 eV in our tests of three dioxides.", "With spin–orbit coupling a gap in r²SCAN+rVV10 is usually too narrow, so it needn't be nearer the real one than the gap without."], "caution": "Some of these results are doubtful; see the notes after them.", "values": {"magnetic_order": "ferromagnetic", "kind_of_order_is_decided_in_this_method": false, "net_moment_μB_per_formula_unit": 2.0, "magnetisation_T": 0.1, "site_moments_μB": {"U": 1.96, "Br3": -0.05}, "with_spin_orbit": {"sizes_of_spin_moments_μB": {"U": 1.83}, "net_spin_moment_μB_per_formula_unit": 1.89}, "without_it_on_the_same_k_points": {"sizes_of_spin_moments_μB": {"U": 1.96}, "net_spin_moment_μB_per_formula_unit": 2.0}, "list_of_orders": [{"order": "spins opposed in none of the U–U pairs at 5.29 Å, none at 6.81 Å and all at 7.46 Å", "energy_meV_per_magnetic_atom": -0.1}, {"order": "parallel spins", "energy_meV_per_magnetic_atom": 0}, {"order": "spins opposed in none of the U–U pairs at 5.29 Å, all at 6.81 Å and half at 7.46 Å", "energy_meV_per_magnetic_atom": 0.4}, {"order": "spins opposed in half of the U–U pairs at 5.29 Å, none at 6.81 Å and all at 7.46 Å", "energy_meV_per_magnetic_atom": 0.6}, {"order": "spins opposed in all of the U–U pairs at 5.29 Å, none at 6.81 Å and none at 7.46 Å", "energy_meV_per_magnetic_atom": 1.1}]}, "structure": {"cell": {"a": 13.28, "b": 6.806, "c": 10.587, "beta": 109.48}, "sites": [["Ag", "4e", 0, 0.3839, 0.25], ["U", "4a", 0, 0, 0], ["Br", "4e", 0, 0.8145, 0.25], ["Br", "8f", 0.12, 0.3311, 0.4912], ["Br", "8f", 0.1828, 0.1789, 0.1477]], "relaxed_in": "r²SCAN+rVV10", "starting_structure": "a calculated one from the Alexandria database"}, "ground_state": {"method": "r²SCAN+rVV10", "program": "dft", "energy_above_hull_meV_per_atom": 52}, "notes_on_the_results": {"notes": ["By their coarse meshes of k-points, the list's energies can be several meV off.", "The crystal's relaxation moved far from the starting structure.", "The magnetic order is undecided, since the lowest states are too close to rank with confidence. One of them has opposed spins and no net moment, and the values are for another.", "No state is clearly lower than this one, of those found from 14 collinear starts. The list's distances and energies, per U, are from rougher runs with fewer k-points, on the structure relaxed from parallel spins. With the full k-points, and relaxed only where that promised a gain, the best other state lies 0.1 meV per U lower. That is so slight that parallel spins are shown by convention. In the rougher runs, an opposed order at +1.2 meV per U has a gap in r²SCAN+rVV10 that is 0.13 eV wider than parallel spins'. The list leaves out further states, from +0.6 up."]}}